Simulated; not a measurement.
{"formula": "BaNiO2", "space_group": "Cmcm", "property": "point defect", "of": {"defect": "Pr on Ba's site"}, "method": {"name": "DD-RSH-CAM supercell at one k-point, with the atoms held where r²SCAN left them after a search in PBEsol, and corrected for its size, with the 4f electrons of Pr held in the core, as many as Pr³⁺ has", "program": "VASP 6.6.1, with our DFT code for the band gap and the permittivities, and pydefect 0.10.1 for the correction", "known_error": "This sort of defect wasn't checked systematically, but donors' levels deeper than 0.1 eV were 0.4 eV from measured ones on average, and anion vacancies' 0.2 eV; any level at which the 4f shell of Pr gains or loses an electron is missing, and so is any charge that needs one."}, "notes": ["Charges from +1 to −1 were calculated, in a supercell of 48 atoms whose images lie 9.5 Å apart. There, at one mean-value k-point, away from Γ, VASP relaxed eight defect structures with PBEsol, and then, with r²SCAN, the best at each charge that the defect held. A relaxation stops, often at its first step in the second functional, once it is predicted to gain under 4 meV more in the first or 8 meV in the second, and that gain is counted. One that runs out of steps may have up to 50 meV left. The size correction (after Kumagai and Oba) uses a static permittivity of 11 to 74 by axis."], "caution": "Some of these results are doubtful; see the notes after them.", "values": {"host_band_gap_eV": 4.56, "stable_charges": [1, 0], "transition_levels": [{"charges": "+1/0", "above_valence_band_eV": 2.06, "below_conduction_band_eV": 2.5}]}, "structure": {"cell": {"a": 5.707, "b": 9.254, "c": 4.75}, "sites": [["Ba", "4c", 0, 0.3449, 0.25], ["Ni", "4a", 0, 0, 0], ["O", "8g", 0.2192, 0.0795, 0.25]], "relaxed_in": "r²SCAN", "starting_structure": "a calculated one from the Materials Project"}, "ground_state": {"method": "r²SCAN", "program": "our DFT code", "energy_above_hull_meV_per_atom": 0, "magnetic_order": "none"}, "notes_on_the_results": {"notes": ["VASP then ran DD-RSH-CAM on two of the defect's structures and on the perfect cell, with the atoms held. Those are the states that were stable in r²SCAN or might become so, and the hybrid hasn't tested any other charge. The valence-band top is the perfect cell's highest level, moved by r²SCAN's step from its k-point to the true top, and the gap of 4.6 eV is DD-RSH-CAM's by our DFT code. DD-RSH-CAM's share of exact exchange falls from 100% at short range to 19% at long range, which is the inverse of the crystal's electronic permittivity, and is half way between at 0.4 Å. Where a band edge is made of d levels whose shell isn't full, DD-RSH-CAM's gap can be far too wide: by 1 to 3 eV in the monoxides from MnO to NiO (Liu et al., 2020, J. Phys.: Condens. Matter 32, 015502). In our tests it is 0.7 eV too wide in TiO₂, whose shell is empty, and in LiCoO₂, whose cobalt has no moment, it is 6.5 eV where HSE06 gives 4.2.", "As the Fermi level rises through the gap, the defect's charge goes from +1 to 0. (+1/0) lies 2.06 eV above the valence-band top and 2.50 eV below the conduction-band bottom. No negative state was found to be stable in the gap.", "Counting from the valence-band top, the study from r²SCAN's energies, in HSE06's gap of 2.7 eV, has (+1/0) not settled.", "At a charge of +1, it has 6 O at 2.47 to 2.58 Å, where Ba had 8 O at 2.70 to 2.95 Å (of which 2 O are now 3.35 Å away), and lies 0.4 Å off the site. At a charge of 0, with one unpaired electron and 75% of the atoms' spin on one Ni, it has 6 O at 2.42 to 2.52 Å, where Ba had 8 O at 2.70 to 2.95 Å (of which 2 O are now 3.43 Å away), and lies 0.5 Å off the site.", "At a charge of 0, DD-RSH-CAM leaves a force of 1.9 eV/Å, net of any in the perfect cell, on an atom, so that state might gain up to some tenths of an eV by relaxing.", "The 4f electrons of Pr are held in the core, so any band edge, level or trapping that they would bring is left out. Not every starting structure settled in the search for a distortion that traps an electron at a charge of +1, so a lower state at a charge of 0 may have been missed. At a charge of −1 the extra electrons spread widely from each of the search's usual starting structures that settled in PBEsol, whose conduction band lies too low. So four distorted starting structures were relaxed again at a k-point where that band lies 0.15 eV higher. None gave a settled structure with those electrons localised in the gap. A DX centre isn't ruled out.", "Places off the site weren't searched at a charge of +1, and so small an ion may lie lower at one. Only the nearest neighbours are listed, so longer bonds may be left out. The host's Ni may turn high-spin beside a defect, which wasn't sought, so lower states may have been missed.", "The remaining notes are on the crystal's structure and ground state.", "At its size, the gap in r²SCAN is typically 20 to 40% too narrow, by our tests, and can be under half the real one."]}, "run_times": {"this_property": ["Our DFT code, r²SCAN DFPT permittivity and Born charges with their ground state (8 atoms, 216 k-points, further k-points of its own for the field's response): 30 s on 16 vCPUs (AMD EPYC).", "Our DFT code, RPA@r²SCAN dielectric matrix at one q-point with its ground state (8 atoms, 6 k-points, 1,126 empty bands, 150 eV screening cutoff): 16 s on 16 vCPUs (AMD EPYC).", "Our DFT code, DD-RSH-CAM single point (8 atoms, 126 k-points): 59 s on 16 vCPUs (AMD EPYC).", "Our DFT code, DD-RSH-CAM's screened stand-in single point with band energies, 2 runs (8 atoms, 126 k-points): 59 s (bands at 1 k-point) and 85 s (bands at 5 k-points) on 16 vCPUs (AMD EPYC).", "Our DFT code, r²SCAN single point (8 atoms, 72 k-points): 6 s on 4 vCPUs (AMD EPYC).", "Our DFT code, HSE06 single point with band energies (8 atoms, 126 k-points, bands at 5 k-points): 72 s on 16 vCPUs (AMD EPYC).", "Our DFT code, r²SCAN single point with band energies (8 atoms, 180 k-points, bands at 4 k-points): 7 s on 4 vCPUs (AMD EPYC).", "Our DFT code, r²SCAN DFPT Γ-point phonons, permittivity and Born charges with their ground state (8 atoms, 216 k-points, further k-points of its own for the field's response): 41 s on 16 vCPUs (AMD EPYC).", "Our DFT code, r²SCAN DFPT Γ-point phonons with their ground state (8 atoms, 756 k-points): 35 s on 16 vCPUs (AMD EPYC).", "pydefect, finite-size charge corrections, 15 runs: 2 to 3 s each on 4 vCPUs, summing to 34 s.", "Its runs, timed or not, include those on the perfect crystal, and the semilocal search for the defect's structures."]}}